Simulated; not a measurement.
{"formula": "Rb2Al2O(BO3)2", "space_group": "P2_1/c", "property": "refractive index and optical absorption", "method": {"name": "r²SCAN by independent particles, moved to HSE06's gap, without excitons, local fields, phonons or spin–orbit coupling", "program": "dft", "known_error": "In our tests on 54 crystals with direct gaps over 1.2 eV, it missed the refractive index measured below the gap by 3% on average, while Abbe numbers were about a quarter too high, and absorption near the edge was often only half the measured."}, "notes": ["The onsets share the error of HSE06's gap. In our tests on 19 crystals other than halides to which it gave over 6 eV, HSE06 missed the measured gap, mostly an edge of absorption, by 0.65 eV on average, and was usually too narrow.", "The remaining notes are on the crystal's structure and ground state.", "The gap in r²SCAN is typically 20 to 30% too narrow, by our tests."], "structure": {"cell": {"a": 8.862, "b": 7.586, "c": 11.869, "beta": 103.67}, "sites": [["Rb", "4e", 0.0329, 0.1407, 0.1255], ["Rb", "4e", 0.454, 0.6322, 0.8529], ["Al", "4e", 0.1858, 0.5819, 0.1347], ["Al", "4e", 0.3427, 0.1242, 0.8787], ["B", "4e", 0.1564, 0.0869, 0.4104], ["B", "4e", 0.3163, 0.615, 0.5625], ["O", "4e", 0.0066, 0.0366, 0.3615], ["O", "4e", 0.1999, 0.6912, 0.6051], ["O", "4e", 0.2323, 0.038, 0.5201], ["O", "4e", 0.2359, 0.1804, 0.3436], ["O", "4e", 0.2799, 0.0339, 0.9966], ["O", "4e", 0.3105, 0.521, 0.2636], ["O", "4e", 0.4613, 0.689, 0.5862]], "relaxed_in": "r²SCAN", "starting_structure": "a measured one from the Crystallography Open Database"}, "values": {"refractive_index_at_long_wavelengths": 1.53, "electronic_permittivity": 2.34, "refractive_index_at_589_nm": 1.54, "refractive_index_at_589_nm_by_polarisation": {"along b": 1.53, "at 5° from c": 1.54, "nearly perpendicular to the bc plane": 1.55}, "birefringence_at_long_wavelengths": 0.02, "birefringence_at_589_nm": 0.021, "abbe_number": 73, "onset_of_direct_absorption_at_1_per_μm_eV": 7.07, "onset_above_band_gap_eV": 1.02, "onset_of_direct_absorption_at_10_per_μm_eV": 8.14, "direct_absorption_at_589_nm_per_μm": 0, "efficiency_of_an_ideal_solar_cell_0.5_μm_thick_by_direct_absorption_percent": 0.0}, "ground_state": {"method": "r²SCAN", "program": "dft", "energy_above_hull_meV_per_atom": 0, "magnetic_order": "none"}, "notes_on_the_results": {"notes": ["Every transition is moved up by 1.13 eV, which makes the least direct gap 6.08 eV, as in HSE06. The band gap in HSE06 is 6.04 eV, and without phonons nothing is absorbed between the two.", "The transition across r²SCAN's least direct gap, at Γ, is forbidden or nearly so: its Kane energy 2|p|²/m is under 0.01 eV. The first transition at that point whose mean Kane energy is 1 eV or more lies 1.16 eV higher.", "Direct absorption that is under 1 per μm, but can still matter in a thick piece, begins at the least direct gap of 6.08 eV.", "Some polarisation reaches 1 per μm at 6.95 eV, and at 7.20 eV all of them do, a spread of 0.25 eV. The first polarisation lies at 29° from a and the last at 44° from c, 89° apart.", "Up to 13 eV, the mean ε₂, smoothed by 0.1 eV, has a peak of 2.4 at 10.6 eV."]}, "run_times": {"this_property": ["HSE06 single point with band energies (52 atoms, 8 k-points, bands at 4 k-points): 29 s on 32 vCPUs (AMD EPYC).", "r²SCAN single point with independent-particle optics (52 atoms, 24 k-points, 306 bands, k·p interpolation between the k-points): 68 s on 16 vCPUs (AMD EPYC).", "r²SCAN single point with independent-particle optics (52 atoms, 24 k-points, 1 k-point for the optics, 100 empty bands): 26 s on 16 vCPUs (AMD EPYC).", "Together these used 41 vCPU-minutes."]}}